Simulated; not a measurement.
{"formula": "V5S8", "space_group": "P-1", "property": "electric field gradients and quadrupole couplings", "method": {"name": "r²SCAN", "program": "dft", "known_error": "In our tests on 74 crystals, none a known magnet or with a U, 83 quadrupole couplings lay typically 10% from the measured ones, but small ones can be far off, and in four salts with nearly degenerate d orbitals Fe's Mössbauer splittings were mostly 1.6 to 3 times too large."}, "notes": ["The gradients are for atoms at rest. Vzz is the tensor's principal value of largest size. A coupling is the size of eQVzz/h, for the isotope's tabulated quadrupole moment Q (Stone, IAEA, INDC(NDS)-0833, 2021). A site's number counts its element's sites in the structure's order.", "The gradients are those of the magnetic state, whose order, uneven filling of the orbitals or slight distortion can give a site a gradient or an asymmetry that the structure's symmetry forbids. Where it makes a site's atoms differ, the largest is given. An NQR line leaves out the hyperfine field of that order, which would split it.", "The remaining notes are on the crystal's structure and ground state.", "Without a U, r²SCAN can turn an insulating sulfide or selenide with moments into a metal, as r²SCAN did GaV₄S₈ in our tests, though most such metals had no gap in HSE06 either.", "r²SCAN can give a metal moments that are too large, or that the real one lacks, and can choose the wrong order.", "r²SCAN's large moments on V made several metals' volumes over 5% too large in our tests."], "caution": "Some of these results are doubtful; see the notes after them.", "structure": {"cell": {"a": 8.809, "b": 8.87, "c": 10.122, "alpha": 68.02, "beta": 67.74, "gamma": 82.59}, "sites": [["V", "1a", 0, 0, 0], ["V", "1c", 0, 0.5, 0], ["V", "1d", 0.5, 0, 0], ["V", "2i", -0.0156, 0.4867, 0.6972], ["V", "2i", 0.2421, 0.7427, 0.5019], ["V", "2i", 0.2566, 0.2385, 0.1546], ["V", "2i", 0.2592, 0.2487, 0.8406], ["V", "2i", 0.2676, 0.2341, 0.5021], ["V", "2i", 0.4987, 0.014, 0.3293], ["S", "2i", 0.0423, 0.2085, 0.082], ["S", "2i", 0.0522, 0.2064, 0.7513], ["S", "2i", 0.0524, 0.2217, 0.4067], ["S", "2i", 0.1953, 0.5271, 0.4321], ["S", "2i", 0.2134, 0.5362, 0.0777], ["S", "2i", 0.2081, 0.5386, 0.7514], ["S", "2i", 0.2923, 0.954, 0.5816], ["S", "2i", 0.2928, 0.9584, 0.9168], ["S", "2i", 0.291, 0.9557, 0.2506], ["S", "2i", 0.4544, 0.2889, 0.2507], ["S", "2i", 0.4631, 0.2835, 0.5878], ["S", "2i", 0.4627, 0.2876, 0.9202]], "relaxed_in": "r²SCAN", "starting_structure": "a guess, made by putting other elements into another crystal's structure, and relaxing or resizing it with learned potentials"}, "values": {"sites": {"V1": {"Vzz_1e21_V_per_m2": 2.03, "asymmetry": 0.21, "Vzz_axis": "at 54° to its shortest bond (to S)", "isotope": "51V", "quadrupole_coupling_size_MHz": 2.55, "highest_NQR_line_MHz": 0.544}, "V2": {"Vzz_1e21_V_per_m2": -1.99, "asymmetry": 0.56, "Vzz_axis": "at 83° to its shortest bond (to S)", "isotope": "51V", "quadrupole_coupling_size_MHz": 2.5, "highest_NQR_line_MHz": 0.519}, "V3": {"Vzz_1e21_V_per_m2": 2.61, "asymmetry": 0.68, "Vzz_axis": "at 21° to its shortest bond (to S)", "isotope": "51V", "quadrupole_coupling_size_MHz": 3.29, "highest_NQR_line_MHz": 0.67}, "V4": {"Vzz_1e21_V_per_m2": 2.9, "asymmetry": 0.38, "Vzz_axis": "at 15° to its shortest bond (to S)", "isotope": "51V", "quadrupole_coupling_size_MHz": 3.65, "highest_NQR_line_MHz": 0.771}, "V5": {"Vzz_1e21_V_per_m2": 2.77, "asymmetry": 0.25, "Vzz_axis": "at 50° to its shortest bond (to S)", "isotope": "51V", "quadrupole_coupling_size_MHz": 3.49, "highest_NQR_line_MHz": 0.743}, "V6": {"Vzz_1e21_V_per_m2": -4.13, "asymmetry": 0.68, "Vzz_axis": "at 75° to its shortest bond (to S)", "isotope": "51V", "quadrupole_coupling_size_MHz": 5.2, "highest_NQR_line_MHz": 1.06}, "V7": {"Vzz_1e21_V_per_m2": 1.31, "asymmetry": 0.86, "Vzz_axis": "at 27° to its shortest bond (to S)", "isotope": "51V", "quadrupole_coupling_size_MHz": 1.65, "highest_NQR_line_MHz": 0.326}, "V8": {"Vzz_1e21_V_per_m2": 2.86, "asymmetry": 0.28, "Vzz_axis": "at 14° to its shortest bond (to S)", "isotope": "51V", "quadrupole_coupling_size_MHz": 3.6, "highest_NQR_line_MHz": 0.765}, "V9": {"Vzz_1e21_V_per_m2": -1.22, "asymmetry": 0.98, "isotope": "51V", "quadrupole_coupling_size_MHz": 1.54, "highest_NQR_line_MHz": 0.295}, "S1": {"Vzz_1e21_V_per_m2": -2.18, "asymmetry": 0.49, "isotope": "33S", "quadrupole_coupling_size_MHz": 3.65, "highest_NQR_line_MHz": 1.9}, "S2": {"Vzz_1e21_V_per_m2": -2.16, "asymmetry": 0.68, "isotope": "33S", "quadrupole_coupling_size_MHz": 3.62, "highest_NQR_line_MHz": 1.94}, "S3": {"Vzz_1e21_V_per_m2": 2.35, "asymmetry": 0.8, "isotope": "33S", "quadrupole_coupling_size_MHz": 3.95, "highest_NQR_line_MHz": 2.18}, "S4": {"Vzz_1e21_V_per_m2": -1.84, "asymmetry": 0.8, "isotope": "33S", "quadrupole_coupling_size_MHz": 3.09, "highest_NQR_line_MHz": 1.7}, "S5": {"Vzz_1e21_V_per_m2": -4.18, "asymmetry": 0.61, "isotope": "33S", "quadrupole_coupling_size_MHz": 7.01, "highest_NQR_line_MHz": 3.72}, "S6": {"Vzz_1e21_V_per_m2": 2.45, "asymmetry": 0.89, "isotope": "33S", "quadrupole_coupling_size_MHz": 4.11, "highest_NQR_line_MHz": 2.31}, "S7": {"Vzz_1e21_V_per_m2": 1.92, "asymmetry": 0.9, "isotope": "33S", "quadrupole_coupling_size_MHz": 3.22, "highest_NQR_line_MHz": 1.81}, "S8": {"Vzz_1e21_V_per_m2": -1.98, "asymmetry": 0.61, "isotope": "33S", "quadrupole_coupling_size_MHz": 3.32, "highest_NQR_line_MHz": 1.76}, "S9": {"Vzz_1e21_V_per_m2": 1.62, "asymmetry": 0.9, "isotope": "33S", "quadrupole_coupling_size_MHz": 2.72, "highest_NQR_line_MHz": 1.53}, "S10": {"Vzz_1e21_V_per_m2": -2.13, "asymmetry": 0.46, "isotope": "33S", "quadrupole_coupling_size_MHz": 3.58, "highest_NQR_line_MHz": 1.85}, "S11": {"Vzz_1e21_V_per_m2": -2.41, "asymmetry": 0.81, "isotope": "33S", "quadrupole_coupling_size_MHz": 4.05, "highest_NQR_line_MHz": 2.23}, "S12": {"Vzz_1e21_V_per_m2": -3.9, "asymmetry": 0.85, "isotope": "33S", "quadrupole_coupling_size_MHz": 6.54, "highest_NQR_line_MHz": 3.64}}}, "ground_state": {"method": "r²SCAN", "program": "dft", "energy_above_hull_meV_per_atom": 26, "magnetic_order": "ferrimagnetic"}, "notes_on_the_results": {"notes": ["By Löwdin's projections, V4's d orbitals hold 3.69 electrons, and dxy + dx²−y² − (dxz + dyz)/2 − dz² is +0.26, with z along the axis of Vzz; V6's d orbitals hold 3.72 electrons, and dxy + dx²−y² − (dxz + dyz)/2 − dz² is −0.22, with z along the axis of Vzz; V8's d orbitals hold 3.70 electrons, and dxy + dx²−y² − (dxz + dyz)/2 − dz² is +0.18, with z along the axis of Vzz. These counts move charge from anions to cations, so they compare only between sites with like neighbours, and to about 0.03 electron. A positive imbalance makes Vzz more positive, but uneven p orbitals, which aren't counted, often outweigh it.", "At S1, S2, S3, S4, S5, S6, S7, S8, S9, S10, S11 and S12, a coarser mesh of k-points may change the gradient by up to a quarter, or by 0.04 × 10²¹ V/m² where it is small.", "Where the asymmetry is near 1, Vzz's sign and axis say little.", "The remaining notes are on the crystal's structure and ground state.", "The crystal lies 26 meV per atom above another structure of this formula, in space group C2/m."]}, "run_times": {"this_property": ["r²SCAN single point with electric field gradients, 2 runs (39 atoms, spin-polarised): 2.6 min (96 k-points) and 10 min (180 k-points) on 16 vCPUs (AMD EPYC).", "r²SCAN single point (39 atoms, 144 k-points, spin-polarised): 5.3 min on 16 vCPUs (AMD EPYC).", "Together these used 4.8 vCPU-hours."]}}